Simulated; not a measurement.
{"formula": "KAsF6", "space_group": "R-3", "property": "lattice thermal conductivity", "of": {"temperature_K": 600}, "method": {"name": "the phonons' Boltzmann equation with three-phonon, four-phonon and isotope scattering, and wave-like tunnelling between branches, on forces from r²SCAN", "program": "The DFT code, phono3py 4.13 and FourPhonon 1.3, with our own scripts for the force constants", "known_error": "In our tests near 300 K, some in PBEsol, crystals that were too anharmonic for this method or had imaginary modes came out at 0.3 to 4 times the measured value."}, "notes": ["Wavevectors q are in the reciprocal axes of the conventional cell.", "The remaining notes are on the crystal's structure and ground state.", "The gap of a halide in r²SCAN is typically 25 to 35% too narrow, by our tests."], "caution": "Some of these results are doubtful; see the notes after them.", "values": {"conductivity_W_per_m_K": null}, "structure": {"cell": {"a": 7.303, "c": 7.17}, "sites": [["K", "3a", 0, 0, 0], ["As", "3b", 0, 0, 0.5], ["F", "18f", 0.0682, 0.2181, 0.6421]], "relaxed_in": "r²SCAN", "starting_structure": "a measured one from the Crystallography Open Database"}, "ground_state": {"method": "r²SCAN", "program": "dft", "energy_above_hull_meV_per_atom": 0, "magnetic_order": "none"}, "notes_on_the_results": {"notes": ["The conductivity isn't settled, since at 600 K the calculated widths of its phonons are on average 32.6% of their frequencies, counting none as over 100%, and we trust this perturbation theory only up to 8%. Without four-phonon scattering, whose calculated rates are unsure once they are so high, the mean width would be 4.6%. The fitted force constants give no imaginary phonon.", "The solution itself came to 0.66 W/(m K), as a mean over directions. That and the figures below may be far off, and count as no values. In our tests, crystals that were too anharmonic mostly came out at 0.4 to 0.9 times their measured conductivities, but CuI at 4 times. The force constants were fitted to the forces in 170 randomly displaced supercells, with Born charges found by perturbation theory with r²SCAN.", "By direction, the solution came to 0.64 W/(m K) in the plane of a and b, and 0.71 along c.", "The heat capacity is 2.80 MJ/(m³ K). In displacements as large as classical thermal motion's, the cubic forces are 21% of the harmonic ones. The strongest bonds set that figure, which says little of a loosely held atom. Over all the modes, most of which carry little heat, the phonons' widths are on average 32.6% of their frequencies, and would be 4.6% without four-phonon scattering. Four-phonon collisions make 63% of the scattering of those that carry the heat.", "Half of the heat is carried by phonons below 50 cm⁻¹, and nine tenths below 403, in a spectrum that reaches 733 and whose widest gap runs from 419 to 558. Half is carried by free paths of over 0.87 nm, in modes that hold 2.9% of the heat capacity. Half is carried by phonons that are faster than 1.4 km/s, and half by those that live longer than 0.83 ps. These medians follow whichever modes still carry the heat, so more scattering can raise them.", "By frequency, in steps of 100 cm⁻¹ from zero, the shares of the heat are 60, 2, 1, 25, 6 and 2%, with 4% above 600. By branch, counted from the lowest at each wavevector, the first 6 carry 25, 16, 16, 1, 1 and 1%, and the other 18 together 40%.", "These are the 8 modes with the largest shares of the heat on this mesh of 1,323 wavevectors, each with its number of equivalent wavevectors, its frequency, speed and lifetime, and their joint share: branch 1 at q = (1/7, 0, 0), ×6, 11 cm⁻¹, 1.5 km/s, 7.8 ps, 3.3%; branch 3 at q = (0, 1/7, 1/9), ×6, 26 cm⁻¹, 2.8 km/s, 1.6 ps, 1.9%; branch 3 at q = (1/7, 0, 1/9), ×6, 29 cm⁻¹, 3.1 km/s, 1.2 ps, 1.8%; branch 3 at q = (1/7, 0, 0), ×6, 25 cm⁻¹, 3.2 km/s, 0.83 ps, 1.7%; branch 1 at q = (0, 0, 1/9), ×2, 8 cm⁻¹, 1.4 km/s, 16 ps, 1.4%; branch 2 at q = (0, 0, 1/9), ×2, 8 cm⁻¹, 1.4 km/s, 16 ps, 1.4%; branch 3 at q = (0, 0, 1/9), ×2, 18 cm⁻¹, 3.5 km/s, 2.6 ps, 1.3%; branch 1 at q = (0, 1/7, 1/9), ×6, 18 cm⁻¹, 2.1 km/s, 1.9 ps, 1.2%. The modes nearest Γ also stand for the longer waves that the mesh misses, so their shares, and those of the lowest frequencies, depend on the mesh. The four-phonon rates are sampled at random, so the lifetime and share of a mode that is scattered mostly that way can be far off.", "It would be 178% higher without four-phonon scattering, the same with one isotope of each element, and the same by relaxation times. The rise without four-phonon scattering is more than those collisions' share suggests, partly since it rests on modes with little other scattering, which are sampled coarsely. Tunnelling between modes gives 74% of it, or 0.49 W/(m K), which is left out of the shares of the heat above. In grains of 100 nm, whose walls scatter every phonon, it is 0.66 W/(m K), or 100% as much. That includes 0.49 W/(m K) of tunnelling, which was calculated again with the walls' scattering added to the modes' widths. Of the heat in those grains, tunnelling aside, half is carried below 51 cm⁻¹ and nine tenths below 403, and the lowest three branches carry 56%. With tunnelling, the conductivity within such a grain is 0.63 W/(m K) along a, 0.63 along b and 0.70 along c. Tunnelling isn't calculated again for the mean values without four-phonon scattering and with one isotope of each element, but is held at 0.49 W/(m K).", "By the fitted force constants, the lowest optical mode at Γ is 66 cm⁻¹, moving the atoms mostly perpendicular to c, with 100% of its kinetic energy on F; and the lowest mode of the waves that double the cell, at q = (1/2, 0, 1/2), is 42 cm⁻¹, moving the atoms mostly perpendicular to c, with 61% of its kinetic energy on F and 39% on As. A mode can be low because its atoms are heavy, so these shares needn't show which atom is held most loosely.", "At 600 K its phonons are strongly damped. Heat then also shifts their frequencies, which is left out, and can change the value by a third or more.", "A separate calculation of its harmonic spectrum, by frozen waves, found no imaginary mode at its own wavevectors."]}, "run_times": {"this_property": ["Drawing of randomly displaced supercells: 2 s on 4 vCPUs (AMD EPYC).", "r²SCAN single point, 174 runs: from 6 s (24 atoms, 2×2×2 k-mesh) to 24 s (40 atoms, 12 k-points) on 4 vCPUs (AMD EPYC), summing to 39 min.", "r²SCAN DFPT permittivity and Born charges with their ground state (8 atoms, 100 k-points, further k-points of its own for the field's response): 8 s on 16 vCPUs (AMD EPYC).", "phono3py and FourPhonon, phonon Boltzmann transport with three-phonon scattering and randomly sampled four-phonon processes, after a fit of force constants to given forces (8 atoms, 1,323 three-phonon q-points): 2.4 min on 16 vCPUs (Intel Xeon).", "Together these used 3.2 vCPU-hours."]}}